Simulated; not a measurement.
{"material": "amorphous Mg₀.₉Ta₀.₁O₀.₈₄N₀.₂₁ on GaN", "family": "amorphous insulators on GaN and silicon carbide", "design": {"channel": "GaN", "host": "Mg", "guest": "Ta", "share": 0.1, "nitrogen": 0.2}, "what": "one cell of amorphous Mg₀.₉Ta₀.₁O₀.₈₄N₀.₂₁", "formula": "Mg54Ta6N12O51", "method": "Quenched from the melt with the learned potential PET-MAD, which also gave the vibrations, and relaxed with its cell in r²SCAN (our DFT code). The gap with vibrations is from one snapshot, so its difference from the gap at rest is noisy. A gap is at Γ. It passes over one filled level for every 20 anions, and up to as many empty ones that are spread over fewer than ten atoms. The optical permittivity is from r²SCAN in VASP.", "check_against_measurements": {"summary": "Barriers for holes were compared with 18 photoemission values from three groups, mostly of simple oxides on GaN. A change of insulator within one group's values was 0.63 eV off, against 1.03 eV for predicting no change, but among the metal oxides alone it was hardly better than predicting no change. Barriers for electrons failed the same check (1.6 eV off, no better than no change), and oxynitrides, the interface's own dipole and the other properties are unchecked.", "properties": {"barrier for holes": {"bar": "missed, with an error in a change of 0.63 eV, where 0.5 was allowed and predicting no change gives 1.03", "least_change_taken_as_resolved": "0.65 eV"}}, "failed": {"barrier for electrons": "an error in a change of 1.63 eV, against a bar of 0.50 and 1.60 for predicting no change"}}, "known_limit": "Against 12 measured cases on GaN and SiC, ten of this method's conduction edges were within about 0.8 eV, as often high as low. MgO's was about 3 eV too low, and that of an oxide of Al and Ti 1.5 eV too high. So a change in the barrier for electrons between insulators was no better than predicting none.", "caveats": ["By our own rule, a cell is partly crystallised if its cations' strongest Bragg peak is over half a perfect crystal's. Glassy ones have 0.15 to 0.4 of it, and some lie between.", "The hybrid's gaps of these glasses can miss those of real films by about 2 eV either way. Silica's is 9.9 eV against a measured 8.9 (Afanas'ev and Stesmans, 2000), and MgO's barriers on GaN are 2.3 eV for holes and 0.1 for electrons, against a measured 1.2 and 2.8 (Supardan and colleagues, 2019)."], "quench_ps": 13.8, "partly_crystallised": true, "density_g_cm3": 4.059, "optical_permittivity_zz": 3.499, "gap_ev": {"r2scan": 2.995, "hse06": 3.767, "dielectric_dependent_pbe0": 4.782, "dielectric_dependent_pbe0_with_vibrations": 4.647}, "cations": {"Mg": {"anions_around": 4.944, "median_bond_angstrom": 2.078}, "Ta": {"anions_around": 5.667, "median_bond_angstrom": 2.022}}, "largest_force_left_ev_angstrom": 0.048, "structure_from_learned_potential": {"lattice_angstrom": [[11.206, 0.0, 0.0], [0.0, 11.206, 0.0], [0.0, 0.0, 11.206]], "sites_fractional": [["O", 0.4022, 0.2594, 0.8338], ["Mg", 0.506, 0.5636, 0.0969], ["O", 0.8713, 0.0182, 0.3983], ["Mg", 0.5646, 0.8283, 0.501], ["Mg", 0.7919, 0.6452, 0.1217], ["Mg", 0.2389, 0.1899, 0.8576], ["Mg", 0.8617, 0.876, 0.9891], ["O", 0.1626, 0.8491, 0.0783], ["N", 0.8563, 0.7495, 0.2861], ["Ta", 0.1046, 0.0111, 0.0384], ["Mg", 0.1588, 0.5472, 0.8009], ["Mg", 0.4194, 0.9069, 0.2714], ["Mg", 0.4079, 0.3633, 0.2053], ["Mg", 0.7368, 0.3596, 0.9905], ["O", 0.2384, 0.357, 0.564], ["O", 0.3186, 0.2929, 0.0671], ["Mg", 0.154, 0.2546, 0.1474], ["O", 0.5012, 0.026, 0.9717], ["Mg", 0.0015, 0.6365, 0.3692], ["O", 0.0275, 0.9336, 0.8956], ["O", 0.7801, 0.3776, 0.3604], ["Mg", 0.8056, 0.0371, 0.5644], ["Mg", 0.0206, 0.8108, 0.2039], ["Mg", 0.7567, 0.9326, 0.2648], ["Mg", 0.8114, 0.1864, 0.3592], ["Mg", 0.7226, 0.667, 0.3787], ["Mg", 0.3585, 0.9067, 0.9825], ["Mg", 0.4847, 0.3607, 0.9516], ["O", 0.521, 0.3389, 0.3454], ["O", 0.7592, 0.1763, 0.9882], ["Ta", 0.3383, 0.8604, 0.6925], ["O", 0.8857, 0.4003, 0.8615], ["Mg", 0.1142, 0.7743, 0.9014], ["O", 0.7565, 0.4007, 0.6167], ["O", 0.1475, 0.1362, 0.4513], ["O", 0.7511, 0.6572, 0.7672], ["O", 0.1719, 0.0791, 0.1917], ["Mg", 0.0318, 0.9994, 0.7158], ["O", 0.3074, 0.9647, 0.3964], ["O", 0.33, 0.7448, 0.3196], ["N", 0.6041, 0.6459, 0.5129], ["O", 0.9517, 0.9715, 0.1298], ["Mg", 0.2387, 0.553, 0.5512], ["Mg", 0.3573, 0.6573, 0.8674], ["Mg", 0.9284, 0.4028, 0.2269], ["Mg", 0.7631, 0.0891, 0.8296], ["O", 0.242, 0.3072, 0.3057], ["Mg", 0.7569, 0.8302, 0.7046], ["O", 0.3428, 0.5066, 0.4173], ["O", 0.1943, 0.6198, 0.9651], ["O", 0.5871, 0.8665, 0.325], ["O", 0.3401, 0.5299, 0.1721], ["O", 0.6384, 0.6727, 0.0227], ["Mg", 0.8867, 0.6021, 0.8559], ["Mg", 0.562, 0.0843, 0.5917], ["O", 0.6318, 0.1629, 0.7395], ["Mg", 0.4703, 0.6342, 0.6396], ["Mg", 0.8911, 0.4433, 0.4872], ["Mg", 0.5913, 0.7762, 0.1688], ["O", 0.4026, 0.171, 0.4727], ["O", 0.508, 0.7349, 0.8031], ["O", 0.6307, 0.4199, 0.8678], ["N", 0.4141, 0.0095, 0.6823], ["Ta", 0.3933, 0.3442, 0.4776], ["O", 0.1288, 0.6754, 0.4933], ["Mg", 0.7372, 0.5806, 0.614], ["O", 0.2826, 0.8191, 0.8554], ["O", 0.7188, 0.1161, 0.2258], ["O", 0.1633, 0.1243, 0.715], ["O", 0.8032, 0.4652, 0.1223], ["O", 0.1106, 0.6539, 0.2216], ["O", 0.6741, 0.168, 0.4752], ["Mg", 0.2656, 0.0722, 0.5735], ["O", 0.424, 0.521, 0.946], ["N", 0.0389, 0.1768, 0.9999], ["O", 0.751, 0.9154, 0.8567], ["Mg", 0.2729, 0.713, 0.1539], ["Mg", 0.651, 0.3479, 0.4824], ["Ta", 0.0845, 0.2949, 0.4002], ["O", 0.9234, 0.6984, 0.0096], ["Mg", 0.2672, 0.4649, 0.0217], ["O", 0.9148, 0.8707, 0.6165], ["O", 0.8856, 0.1183, 0.7051], ["N", 0.3861, 0.7729, 0.5484], ["O", 0.5996, 0.6062, 0.2512], ["Mg", 0.5662, 0.1545, 0.3282], ["Mg", 0.6105, 0.5959, 0.8661], ["Mg", 0.6424, 0.0642, 0.0737], ["O", 0.7028, 0.8965, 0.0927], ["Mg", 0.0064, 0.7167, 0.6206], ["Mg", 0.2931, 0.1221, 0.3294], ["Mg", 0.3829, 0.1305, 0.0689], ["Mg", 0.8694, 0.2916, 0.6914], ["N", 0.0412, 0.4588, 0.3665], ["O", 0.987, 0.3093, 0.5561], ["N", 0.0734, 0.4176, 0.0809], ["Mg", 0.6119, 0.8365, 0.9323], ["Mg", 0.6184, 0.3344, 0.7232], ["Ta", 0.0271, 0.3373, 0.9391], ["N", 0.4946, 0.3816, 0.6008], ["Mg", 0.0548, 0.5957, 0.0707], ["N", 0.3105, 0.5708, 0.7123], ["N", 0.1885, 0.8935, 0.6148], ["Mg", 0.3513, 0.3964, 0.7315], ["Mg", 0.6637, 0.432, 0.2377], ["O", 0.2602, 0.0538, 0.9685], ["Mg", 0.1209, 0.2774, 0.662], ["Mg", 0.8787, 0.1398, 0.1167], ["O", 0.0788, 0.8721, 0.3637], ["O", 0.4409, 0.09, 0.2247], ["Mg", 0.4632, 0.6316, 0.3787], ["Mg", 0.0447, 0.0449, 0.3313], ["O", 0.8837, 0.6175, 0.5165], ["O", 0.6662, 0.9351, 0.5909], ["Mg", 0.2091, 0.5146, 0.2909], ["Mg", 0.486, 0.1067, 0.8162], ["Mg", 0.9168, 0.8554, 0.4386], ["O", 0.0315, 0.6587, 0.7796], ["N", 0.1541, 0.3632, 0.8277], ["O", 0.4258, 0.807, 0.1074], ["Ta", 0.2349, 0.821, 0.4537], ["O", 0.56, 0.3814, 0.1075], ["N", 0.9818, 0.2272, 0.2788]]}, "structure_after_r2scan": {"lattice_angstrom": [[10.766, -0.265, -0.181], [-0.265, 11.364, -0.025], [-0.181, -0.025, 11.318]], "sites_fractional": [["O", 0.395, 0.2667, 0.8241], ["Mg", 0.5164, 0.5646, 0.087], ["O", 0.8891, 0.0067, 0.394], ["Mg", 0.5696, 0.806, 0.4973], ["Mg", 0.7948, 0.6574, 0.1327], ["Mg", 0.2252, 0.1919, 0.8637], ["Mg", 0.8565, 0.884, 0.9981], ["O", 0.1706, 0.8458, 0.0775], ["N", 0.8669, 0.7535, 0.2857], ["Ta", 0.1066, 0.0124, 0.0339], ["Mg", 0.1094, 0.5318, 0.8008], ["Mg", 0.4322, 0.8999, 0.2771], ["Mg", 0.4168, 0.3631, 0.2006], ["Mg", 0.7448, 0.4037, 0.9924], ["O", 0.2224, 0.3289, 0.5571], ["O", 0.327, 0.291, 0.0623], ["Mg", 0.161, 0.2486, 0.1525], ["O", 0.5095, 0.0372, 0.9758], ["Mg", 0.9979, 0.6266, 0.363], ["O", 0.0201, 0.9296, 0.8994], ["O", 0.7812, 0.3714, 0.359], ["Mg", 0.8199, 0.0108, 0.5526], ["Mg", 0.0303, 0.8, 0.1955], ["Mg", 0.7794, 0.9229, 0.2682], ["Mg", 0.8316, 0.1827, 0.3684], ["Mg", 0.7337, 0.6665, 0.3782], ["Mg", 0.341, 0.8927, 0.9811], ["Mg", 0.4768, 0.3698, 0.9457], ["O", 0.5219, 0.3584, 0.3475], ["O", 0.8252, 0.2425, 0.9724], ["Ta", 0.3581, 0.8548, 0.7044], ["O", 0.909, 0.473, 0.9159], ["Mg", 0.0958, 0.7645, 0.9188], ["O", 0.7521, 0.407, 0.6144], ["O", 0.1615, 0.1231, 0.4414], ["O", 0.7321, 0.6773, 0.7618], ["O", 0.203, 0.079, 0.1856], ["Mg", 0.0399, 0.983, 0.7247], ["O", 0.3414, 0.9609, 0.41], ["O", 0.3402, 0.7409, 0.3223], ["N", 0.5983, 0.6178, 0.4942], ["O", 0.9588, 0.9749, 0.1393], ["Mg", 0.1846, 0.5281, 0.5328], ["Mg", 0.3243, 0.6477, 0.8535], ["Mg", 0.9392, 0.3948, 0.2382], ["Mg", 0.781, 0.1108, 0.8354], ["O", 0.2597, 0.3047, 0.3085], ["Mg", 0.7617, 0.8438, 0.717], ["O", 0.3339, 0.5096, 0.4302], ["O", 0.1729, 0.6059, 0.9623], ["O", 0.6037, 0.8559, 0.3265], ["O", 0.3542, 0.5309, 0.1797], ["O", 0.6444, 0.6824, 0.0189], ["Mg", 0.8662, 0.6312, 0.8647], ["Mg", 0.5674, 0.0701, 0.5923], ["O", 0.6447, 0.1832, 0.7363], ["Mg", 0.4293, 0.5896, 0.5895], ["Mg", 0.8918, 0.4331, 0.4899], ["Mg", 0.5972, 0.7764, 0.167], ["O", 0.4298, 0.177, 0.471], ["O", 0.4838, 0.7679, 0.825], ["O", 0.6284, 0.445, 0.8658], ["N", 0.4224, 0.0097, 0.6914], ["Ta", 0.3834, 0.3408, 0.4766], ["O", 0.1216, 0.6848, 0.4863], ["Mg", 0.7457, 0.5929, 0.6156], ["O", 0.2568, 0.8114, 0.8463], ["O", 0.7323, 0.1315, 0.2253], ["O", 0.1621, 0.1157, 0.7157], ["O", 0.8284, 0.4884, 0.1404], ["O", 0.1046, 0.6362, 0.2135], ["O", 0.6999, 0.1488, 0.4873], ["Mg", 0.2646, 0.0637, 0.585], ["O", 0.4148, 0.5301, 0.942], ["N", 0.0526, 0.1669, 0.0012], ["O", 0.7519, 0.9384, 0.8631], ["Mg", 0.2706, 0.7131, 0.1574], ["Mg", 0.6329, 0.4325, 0.478], ["Ta", 0.0921, 0.2791, 0.4082], ["O", 0.9255, 0.7178, 0.0179], ["Mg", 0.2595, 0.4678, 0.0269], ["O", 0.9238, 0.8715, 0.6159], ["O", 0.8935, 0.1175, 0.6982], ["N", 0.397, 0.7688, 0.5622], ["O", 0.6147, 0.6074, 0.2392], ["Mg", 0.5808, 0.1784, 0.3482], ["Mg", 0.5887, 0.6199, 0.8604], ["Mg", 0.6098, 0.0499, 0.1236], ["O", 0.7032, 0.9069, 0.1], ["Mg", 0.0564, 0.7467, 0.6368], ["Mg", 0.3118, 0.1105, 0.3351], ["Mg", 0.3731, 0.1235, 0.0791], ["Mg", 0.7857, 0.2368, 0.6185], ["N", 0.0589, 0.45, 0.3885], ["O", 0.9564, 0.2692, 0.5257], ["N", 0.0828, 0.3999, 0.092], ["Mg", 0.6003, 0.8702, 0.9394], ["Mg", 0.6086, 0.3546, 0.7251], ["Ta", 0.0034, 0.3295, 0.9517], ["N", 0.4778, 0.4, 0.6037], ["Mg", 0.0211, 0.5677, 0.064], ["N", 0.2659, 0.5568, 0.6989], ["N", 0.1946, 0.8843, 0.6137], ["Mg", 0.3069, 0.3846, 0.7215], ["Mg", 0.6778, 0.4374, 0.2348], ["O", 0.2644, 0.0468, 0.9571], ["Mg", 0.0483, 0.2319, 0.6778], ["Mg", 0.8848, 0.1467, 0.1227], ["O", 0.1062, 0.8744, 0.3488], ["O", 0.4666, 0.0897, 0.228], ["Mg", 0.4608, 0.6106, 0.3445], ["Mg", 0.0563, 0.0367, 0.3105], ["O", 0.8714, 0.6036, 0.4937], ["O", 0.6668, 0.9227, 0.5924], ["Mg", 0.2074, 0.5034, 0.2832], ["Mg", 0.4865, 0.1196, 0.8203], ["Mg", 0.9506, 0.8488, 0.4361], ["O", 0.0125, 0.6714, 0.779], ["N", 0.1144, 0.3448, 0.8211], ["O", 0.4297, 0.8171, 0.1113], ["Ta", 0.2512, 0.8186, 0.4586], ["O", 0.5726, 0.392, 0.0989], ["N", 0.9953, 0.2209, 0.2719]]}, "run_times": ["r²SCAN and HSE06 on the channel's crystal in our DFT code (4 atoms): 11 s on 16 vCPUs (Intel Xeon).", "melt, quench and vibrations of the glass with PET-MAD, 6 runs (123 atoms): 1,628 to 2,314 s each on 4 vCPUs (AMD EPYC, Intel Xeon).", "r²SCAN relaxation of the glass in our DFT code, 6 runs (123 atoms): 227 to 391 s each on 16 vCPUs (Intel Xeon).", "levels of the glass in our DFT code, once with HSE06 and twice with dielectric-dependent PBE0, 6 runs (123 atoms): 436 to 1,116 s each on 16 vCPUs (Intel Xeon).", "melt and quench of the insulator on the channel with PET-MAD, 10 runs (312 atoms): 1,355 to 4,244 s each on 16 vCPUs (AMD EPYC).", "r²SCAN relaxation of the stack in our DFT code, 10 runs (402 atoms): 298 to 952 s each on 16 vCPUs (Intel Xeon)."]}